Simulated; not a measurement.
{"formula": "W7Cr6", "space_group": "R-3m", "property": "relaxed structure and formation energy", "method": {"name": "r²SCAN", "program": "dft", "known_error": "On alloys and other crystals with few anions or none in our tests, it missed measured formation enthalpies by 0.05 eV per atom and volumes by 1.5% on average. Its competing phases and elements may have used any of our builds. Put on one zero, their energies agreed within 0.13 meV per atom in nine of ten, but about one magnetic run in fifty ended in another state."}, "notes": ["A learned potential took the relaxation's first steps, and DFT finished it. No distortion of lower symmetry was looked for, except any that an order of spins or orbitals brings, so the crystal may be unstable against one.", "The values with spin–orbit coupling rest on a further run, with no atom moved. All the others leave it out.", "The hull is built from a list of measured and predicted phases of these elements, in the same method. Most of those were relaxed by a learned potential and then loosely by DFT, which in a few left the potential's cell as it was.", "In our tests the cohesive energies of 22 transition metals missed by 0.4 eV per atom on average, and a compound carries its elements' errors in proportion.", "The states at the Fermi level are averaged over about 0.1 eV.", "A label such as W1 counts that element's sites, in the structure's order.", "The formation energy is relative to bcc W and antiferromagnetic bcc Cr.", "Our list of phases has no other structure of this formula, so none was compared.", "r²SCAN puts the magnetic metals Cr, Fe and Co too low in energy beside many of their compounds, so one that has been made can seem unstable, most of all where that element is among its competing phases. In our tests, the formation energies of CoSb, Co₂P, Zr₂Co, HfCo₂, FeGe, FeSi and Cr₃Si lay about 0.1 to 0.2 eV per atom above measured ones, but those of Pt's alloys with Cr or Fe (CrPt₃, FePt, FePt₃ and Fe₃Pt) lay about as far below."], "caution": "Some of these results are doubtful; see the notes after them.", "values": {"formation_energy_eV_per_atom": 0.254, "energy_above_hull_meV_per_atom": 254, "cohesive_energy_eV_per_atom": 5.65, "band_gap_eV": 0.0, "states_at_fermi_level_per_eV_per_atom": 1.13, "unenhanced_sommerfeld_coefficient_mJ_per_K2_per_mol_of_atoms": 2.66, "density_g_per_cm3": 14.65, "volume_Å3_per_atom": 13.94, "magnetic_order": "none", "formation_energy_with_spin_orbit_eV_per_atom": 0.247, "band_gap_with_spin_orbit_eV": 0.0, "states_at_fermi_level_with_spin_orbit_per_eV_per_atom": 0.81, "dimensions_of_bonding": 3, "is_polar": false, "nearest_neighbours_Å": {"Cr–Cr": 2.37, "W–Cr": 2.53, "W–W": 2.56}, "neighbours": {"W1": "6 Cr at 2.53 Å and 6 W at 2.82 Å [icosahedron]", "W2": "6 Cr (3 at 2.73 and 3 at 2.81 Å) and 9 W (3 at 2.79, 3 at 3.06 and 3 at 3.08 Å)", "W3": "7 W (1 at 2.76, 3 at 2.82 and 3 at 2.93 Å) and 9 Cr (3 at 2.88 and 6 at 2.92 Å)", "W4": "8 W at 2.56 to 3.08 Å and 6 Cr at 2.66 Å", "Cr": "4 Cr (2 at 2.37 and 2 at 2.46 Å) and 8 W at 2.53 to 2.92 Å [icosahedron]"}, "lowest_mixture_of_other_formulas": [{"formula": "W", "share_of_atoms": 0.538}, {"formula": "Cr", "share_of_atoms": 0.462}], "energy_above_that_mixture_meV_per_atom": 254}, "structure": {"cell": {"a": 4.832, "c": 26.882}, "sites": [["W", "3a", 0, 0, 0], ["W", "6c", 0, 0, 0.1677], ["W", "6c", 0, 0, 0.3497], ["W", "6c", 0, 0, 0.4523], ["Cr", "18h", 0.1635, 0.8365, 0.7444]], "relaxed_in": "r²SCAN", "before_relaxation": {"source": "a calculated one from the Open Quantum Materials Database", "space_group": "R-3m", "cell": {"a": 4.85, "c": 26.953}, "sites": [["W", "3a", 0, 0, 0], ["W", "6c", 0, 0, 0.1676], ["W", "6c", 0, 0, 0.3498], ["W", "6c", 0, 0, 0.4521], ["Cr", "18h", 0.1633, 0.8367, 0.7444]]}}, "notes_on_the_results": {"notes": ["No lower state came from starting with parallel or opposed spins.", "Spin–orbit coupling's change in the states at the Fermi level is so large that it may come from a sharp peak in the density of states, and is then unreliable."]}, "run_times": {"relaxation_and_ground_state": ["The learned potential PET-OMat, first guess at the structure, which DFT may not use (13 atoms): 8 s on 4 vCPUs (AMD EPYC).", "r²SCAN single point, 10 runs (13 atoms): from 17 s (242 k-points, light settings) to 62 s (242 k-points, spin-polarised, light settings) on 4 vCPUs (Intel Xeon), summing to 6.6 min.", "r²SCAN single point, 10 runs (spin-polarised, light settings): from 14 s (13 atoms, 196 k-points) to 94 s (26 atoms, 128 k-points) on 16 vCPUs, summing to 6.7 min.", "r²SCAN relaxation, 3 runs (13 atoms, 7 steps): from 13 s (256 k-points) to 48 s (242 k-points, spin-polarised) on 16 vCPUs (Intel Xeon), summing to 98 s.", "r²SCAN single point with band energies (13 atoms, 256 k-points, bands at 150 k-points): 28 s on 16 vCPUs (Intel Xeon).", "r²SCAN single point with density of states (13 atoms, 108 k-points, 864-point k-mesh for the density of states): 11 s on 16 vCPUs (Intel Xeon).", "r²SCAN+SOC single point with density of states (13 atoms, 108 k-points, 864-point k-mesh for the density of states): 14 s on 16 vCPUs (AMD EPYC).", "Together these used 2.9 vCPU-hours."]}}